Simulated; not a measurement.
{"reaction": "SiCl(OiPr)3 → SiCl(OiPr)2 + OiPr", "what": "Loss of OiPr from chlorotriisopropoxysilane as a radical, in the gas", "ligands": {"OiPr": "isopropoxo"}, "about": "Each species is calculated as one uncharged molecule in vacuum, in its lowest form found, whatever its form in a real solid, liquid or vapour. Molecules are chosen to fill series, and some have never been made.", "series": ["Loss of OiPr from MCl(OiPr)3 as a radical, in the gas", "Loss of X from SiClX3 as a radical, in the gas", "Loss of OiPr from Si(OiPr)3Z as a radical, in the gas", "Loss of OiPr from Si(OiPr)ₙCl₄₋ₙ as a radical, in the gas"], "method": {"program": "The DFT code, in Gaussian basis sets, with all electrons and scalar relativity (X2C).", "structures": "Shapes, conformers and spins were searched with the learned potential OrbMol-v2. The lowest few of each spin were then relaxed in PBE0-D3(BJ), which also gave the harmonic vibrations. That used x2c-TZVPPall on C and H, and the energies' basis on other atoms.", "energies": "Single points on those structures, each with a search for lower electronic states, in x2c-TZVPPall (quadruple zeta from K on) with added diffuse functions, and with no counterpoise correction. Open shells are unrestricted, and so is a singlet where that lowers it. Each species has the spin that is lowest in ωB97M-V, which is the main method. ωB97M(2) is a double hybrid.", "CCSD(T)": "On restricted Hartree–Fock orbitals, in x2c-TZVPPall, plus MP2's change on going to x2c-QZVPPall with added diffuse functions. Hf to Hg instead have cc-pwCVTZ-PP and cc-pwCVQZ-PP, with core potentials. The valence is correlated, with any shells just under it, and the rest is frozen. It isn't extrapolated to a complete basis.", "thermal_terms": "An ideal gas at 1 bar, of rigid rotors with PBE0-D3(BJ)'s unscaled harmonic vibrations. The entropy of modes under about 100 cm⁻¹ is damped by Grimme's formula. Only one conformer counts, so entropies and free energies of floppy molecules are rough. All the methods share these terms, and the spin–orbit shift.", "charges_and_bond_orders": "Intrinsic charges and spin populations come from the DFT code's own form of intrinsic atomic orbitals, and bond orders are Wiberg–Mayer indices in similar orbitals.", "spin_orbit_coupling": "Only degenerate radicals' first-order lowering is counted, from their PBE0 orbitals, or for a free atom from the DFT code's built-in PBE atom."}, "check_against_measurements": "This reaction counts as unchecked, as the check had too few cases like it. On 36 measured main-group bond enthalpies (nearly all to H, halogens or alkyls, and none of them to Ga or In), ωB97M-V is off by a mean of 10 kJ/mol (3.1%), and passes the marks that were set beforehand.", "check_of_the_search": "Of 139 random reactions that were searched again, with 2.5 times the effort and other random starts, 0 of 263 species and 2 of 32 saddles came out over 4 kJ/mol lower. The largest fall in a barrier was 41 kJ/mol (13%). The reaction enthalpies moved by a mean of 0.1 kJ/mol (0.04%). That leaves out 1 whose repeat hadn't ended.", "products_less_reactants": {"enthalpy_at_298_K_kJ_per_mol": {"ωB97M-V": 525.4, "PBE0-D3(BJ)": 491.6, "r²SCAN-D4": 485.8, "ωB97M(2)": 525.2, "CCSD(T)": 529.1}, "agreement": "The 5 values agree on its sign. They span 43 kJ/mol, or 8% of ωB97M-V's.", "its_parts_kJ_per_mol": {"ωB97M-V electronic energy": 539.1, "spin–orbit shift": 0.0, "PBE0-D3(BJ) zero-point energy": -15.1, "heating to 298 K": 1.4}, "PBE0-D3(BJ)_entropy_at_298_K_J_per_mol_K": 211, "ωB97M-V_Gibbs_energy_at_1_bar_kJ_per_mol": {"298 K": 462, "500 K": 417, "700 K": 372}, "D3(BJ)_dispersion's_part_of_PBE0's_value_kJ_per_mol": 14.7}, "the_broken_bond_in_PBE0-D3(BJ)": {"ligand": "OiPr", "distances_Å": {"Si–O": 1.613}, "bond_order": 0.8, "relaxed_force_constant_N_per_m": 520, "ligand's_intrinsic_charge_e": -0.43, "ligand's_Bader_charge_e": -0.81, "electronic_energy_to_part_the_unrelaxed_fragments_kJ_per_mol": 514, "their_relaxation_afterwards_kJ_per_mol": {"the rest": -2, "the ligand": -7}}, "ceilings_on_the_rate": {"method": "A rough ceiling, as no path was searched: the equilibrium constant, times the rate at which the two products would rejoin if every collision of hard spheres 5 Å across did so, and at most kT/h. A barrier to rejoining, a change of spin or the need to line up makes the real rate lower, perhaps by powers of ten. It's the forward rate alone, in the high-pressure limit, so a small molecule at a reactor's pressure can be far slower, and a surface far faster. The rates aren't checked against measurements, and an error of 10 kJ/mol changes one 8-fold at 300 °C. The methods share their entropies, whose error can be tenfold too, and isn't in the spread.", "200 °C": {"log10_of_the_rate_per_s": {"ωB97M-V": -37.0, "PBE0-D3(BJ)": -33.2, "r²SCAN-D4": -32.6, "ωB97M(2)": -37.0, "CCSD(T)": -37.4}, "spread_across_methods_in_powers_of_ten": 4.8, "in_ωB97M-V": {"set_by": "the products' parting", "ΔH_kJ_per_mol": 524, "log10_of_the_prefactor_of_exp(−ΔH/RT)_per_s": 20.9}}, "300 °C": {"log10_of_the_rate_per_s": {"ωB97M-V": -26.8, "PBE0-D3(BJ)": -23.7, "r²SCAN-D4": -23.2, "ωB97M(2)": -26.8, "CCSD(T)": -27.2}, "spread_across_methods_in_powers_of_ten": 3.9, "in_ωB97M-V": {"set_by": "the products' parting", "ΔH_kJ_per_mol": 524, "log10_of_the_prefactor_of_exp(−ΔH/RT)_per_s": 20.9}}, "400 °C": {"log10_of_the_rate_per_s": {"ωB97M-V": -19.7, "PBE0-D3(BJ)": -17.1, "r²SCAN-D4": -16.6, "ωB97M(2)": -19.7, "CCSD(T)": -20.0}, "spread_across_methods_in_powers_of_ten": 3.4, "in_ωB97M-V": {"set_by": "the products' parting", "ΔH_kJ_per_mol": 523, "log10_of_the_prefactor_of_exp(−ΔH/RT)_per_s": 20.9}}}, "species": [{"species": "SiCl(OiPr)3", "name": "chlorotriisopropoxysilane", "formula": "C9H21ClO3Si", "spin": "singlet", "starts_relaxed": {"by the learned potential": 48, "by DFT, until clearly higher": 2}, "in_PBE0-D3(BJ)": {"bonds_to_the_centre": [{"ligand": "Cl", "count": 1, "distances_Å": {"Si–Cl": 2.069}, "bond_order": 0.81, "relaxed_force_constant_N_per_m": 249, "ligand's_intrinsic_charge_e": -0.37}, {"ligand": "OiPr", "count": 3, "distances_Å": {"Si–O": 1.613}, "bond_order": 0.8, "relaxed_force_constant_N_per_m": 520, "ligand's_intrinsic_charge_e": -0.43}], "angles_degrees": {"Cl–Si–O": [109], "O–Si–O": [110]}, "centre's_charge_e": {"intrinsic": 1.66, "Bader": 3.21}, "dipole_moment_D": 0.22, "highest_filled_level_eV": -8.32, "orbital_gap_eV": 8.11, "zero_point_energy_kJ_per_mol": 787.4, "entropy_at_298_K_J_per_mol_K": 584, "strongest_harmonic_infrared_bands_[cm⁻¹,km/mol]": [[1099, 807], [1148, 471], [1202, 130], [3134, 112], [3140, 109]], "atoms_Å": "Si 0.000 0.000 0.000; Cl 1.348 1.534 0.333; C -1.741 -0.843 2.933; C -1.377 0.471 2.278; C -2.370 1.572 2.572; O -1.333 0.294 0.860; H -1.768 -0.733 4.019; H -1.011 -1.612 2.679; H -2.725 -1.172 2.593; H -0.385 0.787 2.625; H -3.360 1.289 2.208; H -2.434 1.752 3.646; H -2.072 2.499 2.081; C -0.219 1.000 -3.703; C -0.872 1.040 -2.341; C -2.379 0.922 -2.405; O -0.345 -0.046 -1.575; H -0.583 1.819 -4.326; H 0.864 1.087 -3.612; H -0.450 0.056 -4.201; H -0.603 1.982 -1.847; H -2.661 -0.014 -2.891; H -2.802 1.750 -2.976; H -2.807 0.934 -1.403; C 1.646 -2.877 -1.143; C 1.915 -1.914 -0.007; C 2.617 -2.564 1.162; O 0.674 -1.388 0.470; H 1.121 -2.375 -1.956; H 1.030 -3.708 -0.793; H 2.584 -3.280 -1.530; H 2.531 -1.084 -0.374; H 2.006 -3.377 1.561; H 3.579 -2.974 0.851; H 2.789 -1.838 1.958"}}, {"species": "SiCl(OiPr)2", "name": "chlorodiisopropoxosilicon", "formula": "C6H14ClO2Si", "spin": "doublet", "⟨S²⟩_in_ωB97M-V": 0.751, "starts_relaxed": {"by the learned potential": 32, "by DFT, until clearly higher": 3}, "in_PBE0-D3(BJ)": {"bonds_to_the_centre": [{"ligand": "Cl", "count": 1, "distances_Å": {"Si–Cl": 2.086}, "bond_order": 0.88, "relaxed_force_constant_N_per_m": 226, "ligand's_intrinsic_charge_e": -0.35}, {"ligand": "OiPr", "count": 1, "distances_Å": {"Si–O": 1.631}, "bond_order": 0.85, "relaxed_force_constant_N_per_m": 466, "ligand's_intrinsic_charge_e": -0.42}, {"ligand": "OiPr", "count": 1, "distances_Å": {"Si–O": 1.618}, "bond_order": 0.86, "relaxed_force_constant_N_per_m": 493, "ligand's_intrinsic_charge_e": -0.42}], "angles_degrees": {"Cl–Si–O": [108, 111], "O–Si–O": [109]}, "centre's_charge_e": {"intrinsic": 1.19, "Bader": 2.38}, "centre's_intrinsic_spin_population": 0.76, "dipole_moment_D": 1.99, "highest_filled_level_eV": -6.22, "orbital_gap_eV": 3.89, "zero_point_energy_kJ_per_mol": 524.3, "entropy_at_298_K_J_per_mol_K": 496, "strongest_harmonic_infrared_bands_[cm⁻¹,km/mol]": [[504, 98], [1057, 130], [1066, 488], [1134, 123], [3139, 111]], "atoms_Å": "Si 0.000 0.000 0.000; Cl -0.070 -2.053 0.359; C -0.291 -0.020 3.679; C -1.061 0.478 2.476; C -1.856 1.731 2.761; O -0.123 0.767 1.435; H -0.973 -0.248 4.500; H 0.414 0.743 4.016; H 0.266 -0.924 3.430; H -1.740 -0.313 2.137; H -2.388 2.063 1.869; H -1.190 2.534 3.084; H -2.587 1.548 3.551; C 3.101 1.738 0.374; C 2.691 0.344 -0.042; C 3.658 -0.297 -1.009; O 1.406 0.410 -0.686; H 4.075 1.717 0.869; H 2.371 2.162 1.063; H 3.172 2.385 -0.502; H 2.604 -0.287 0.851; H 3.319 -1.295 -1.286; H 3.736 0.306 -1.916; H 4.649 -0.377 -0.560"}}, {"species": "OiPr", "name": "isopropoxyl radical", "formula": "C3H7O", "smiles": "CC(C)[O]", "spin": "doublet", "⟨S²⟩_in_ωB97M-V": 0.754}], "run_times": ["search over shapes, conformers and spins, with the learned potential OrbMol-v2, 3 runs (11 to 35 atoms): 14 to 320 s each on 4 vCPUs (AMD EPYC).", "PBE0-D3(BJ) relaxations and vibrations, in the DFT code (35 atoms): 290 s on 16 vCPUs (AMD EPYC).", "single points in four functionals, with PBE0's charges and bond orders, in the DFT code (35 atoms): 201 s on 16 vCPUs (AMD EPYC).", "PBE0-D3(BJ) relaxations and vibrations, in the DFT code (24 atoms): 455 s on 8 vCPUs (AMD EPYC).", "single points in four functionals, with PBE0's charges and bond orders, in the DFT code (24 atoms): 120 s on 8 vCPUs (AMD EPYC).", "PBE0-D3(BJ) relaxations and vibrations, in the DFT code (11 atoms): 35 s on 4 vCPUs (AMD EPYC).", "single points in four functionals, with PBE0's charges and bond orders, in the DFT code (11 atoms): 49 s on 4 vCPUs (AMD EPYC).", "CCSD(T) in a triple-zeta basis, and MP2 in a quadruple-zeta one, in the DFT code, 2 runs (24 to 35 atoms): 42 to 56 s each on one H200.", "CCSD(T) in a triple-zeta basis, and MP2 in a quadruple-zeta one, in the DFT code (11 atoms): 95 s on 8 vCPUs (AMD EPYC).", "PBE0-D3(BJ) single points of the two unrelaxed fragments, in the DFT code (24 atoms): 13 s on 8 vCPUs (AMD EPYC)."]}